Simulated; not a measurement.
{"formula": "KS2F9", "space_group": "P-1", "property": "band gap", "method": {"name": "HSE06, without phonons or spin–orbit coupling, but for the values that name the coupling", "program": "dft"}, "notes": ["HSE06's band edges were sought on its k-mesh, at points where the ground state's bands lie at or near their edges, and where its own levels pointed to a narrower gap. So a place that symmetry doesn't fix is usually taken from those bands, and is only rough.", "Coordinates of k are in the reciprocal axes of the conventional cell."], "structure": {"cell": {"a": 4.531, "b": 8.598, "c": 9.248, "alpha": 107.42, "beta": 90.85, "gamma": 98.88}, "sites": [["K", "2i", 0.1774, 0.2942, 0.0276], ["S", "2i", 0.1008, 0.4039, 0.6897], ["S", "2i", 0.4045, 0.9508, 0.7163], ["F", "2i", 0.1036, 0.724, 0.4584], ["F", "2i", 0.0729, 0.4398, 0.3257], ["F", "2i", 0.1654, 0.6331, 0.2073], ["F", "2i", 0.1445, 0.9397, 0.8546], ["F", "2i", 0.2792, 0.5442, 0.8846], ["F", "2i", 0.2282, 0.2322, 0.7282], ["F", "2i", 0.3151, 0.0378, 0.3908], ["F", "2i", 0.3945, 0.919, 0.1473], ["F", "2i", 0.4947, 0.7897, 0.7367]], "relaxed_in": "r²SCAN+rVV10", "starting_structure": "a guess, made by putting other elements into another crystal's structure, and relaxing or resizing it with learned potentials"}, "values": {"band_gap_eV": 5.57, "gap_type": "indirect, but nearly direct", "valence_top_at": "zone-boundary point k = (0.5, −0.5, 0)", "conduction_bottom_at": "near k = (0.37, 0.2, −0.37)", "least_direct_gap_eV": 5.59, "least_direct_gap_at": "near k = (0.46, −0.64, 0.16)", "band_gap_with_spin_orbit_eV": 5.57}, "ground_state": {"method": "r²SCAN+rVV10", "program": "dft", "energy_above_hull_meV_per_atom": 41, "band_gap_eV": 4.28, "magnetic_order": "none"}, "notes_on_the_results": {"notes": ["Spin–orbit coupling doesn't change the gap in r²SCAN on this structure, and so is taken not to change HSE06's."], "on_the_method": {"known_error": "In our tests on ten ionic halides to which it gave 4 to 6 eV, HSE06 was 1.1 to 2.6 eV narrower than the measured band gap."}}, "run_times": {"this_property": ["HSE06 single point with band energies (24 atoms, 16 k-points, bands at 6 k-points): 37 s on 16 vCPUs (Intel Xeon).", "r²SCAN single point (24 atoms, 36 k-points): 20 s on 4 vCPUs (Intel Xeon).", "r²SCAN single point (24 atoms, 112 k-points): 17 s on 16 vCPUs (Intel Xeon).", "r²SCAN single point with band energies, 2 runs (24 atoms, 36 k-points): 12 s (bands at 47 k-points) and 16 s (bands at 138 k-points) on 16 vCPUs (Intel Xeon).", "r²SCAN+SOC single point with band energies (24 atoms, 36 k-points, with a search for the band edges over many further k-points): 28 s on 16 vCPUs (Intel Xeon).", "Together these used 31 vCPU-minutes.", "Of these, the runs added for a study of the band edges with spin–orbit coupling (methods run: r²SCAN, r²SCAN+SOC) used 21 vCPU-minutes.", "A calculation may also rest on runs that weren't added for it."]}}